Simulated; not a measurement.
{"series": "Rh(CH3C(O)CHC(CH2)O)(cod)* → Rh(cod)* + CH3C(O)CHC(CH2)O* (cod is 1,5-cyclooctadiene, C8H12), on the clean faces of conductors", "what_changes": "the face", "about": "These values are gathered from the members' own records, and the series may have further members that aren't given here. A pair of members is compared in the methods that have both. The methods disagree on it if two put it in opposite orders, each by more than any stated margin, and it's otherwise too close to tell if one is within that margin. Signs are counted likewise. A percentage is null where the mean size is within the margin. Agreement between methods doesn't show that they're right.", "quantities": [{"quantity": "the reaction's energy, in eV", "methods_and_checks": ["Plane-wave PAW DFT. rev-vdW-DF2 made the structures and vibrations, from starts that learned potentials proposed, and r²SCAN+rVV10, optB88-vdW and RPBE are single points on those structures. optB88-vdW is close kin to rev-vdW-DF2, so their agreement shows little, and RPBE has no dispersion, so it binds large fragments too weakly. A star marks what is adsorbed. Each fragment is alone in its cell on a clean face, where a film that grows is crowded and rough. Energies are electronic, with no zero-point energy unless they say so. Against 9 binding energies of H, O and small molecules on Ru, Rh and Ir, derived from measurements, the mean absolute error was 0.33 eV (29% of the mean size) in rev-vdW-DF2, 0.49 (43%) in r²SCAN+rVV10, 0.33 (29%) in optB88-vdW and 0.29 (25%) in RPBE. In rev-vdW-DF2, all of them were too strong. RPBE's error is mostly that of NH₃ and two alkanes, which it binds too weakly or not at all. In rev-vdW-DF2, 7 differences between them of over 0.2 eV (0.61 on average) were 25% off, and 100% had the right sign. So rev-vdW-DF2 missed our pass mark (0.2 eV and 25%, with differences under 50% off and 85% right in sign). Trends between faces are barely tested. No measured case had a halogen, a precursor or a large ligand, or was on Mo or a compound. In all 26 whole reactions that were checked against tabulated enthalpies (of metal halides, carbonyls and RuO₄), all four methods put the way from the gaseous precursor to the film too far uphill, by a mean 1.6 to 1.9 eV a molecule (47% to 57% of the mean size). Their spread doesn't show this error, and how it's shared among the steps is unknown."], "members": [{"member": "Rh(100)", "note": "Rh(CH3C(O)CHC(CH2)O)(cod)* is 0.20 eV higher in rev-vdW-DF2 in the lowest pose found with no bond past the usual limit.", "rev-vdW-DF2": -0.42, "r²SCAN+rVV10": -0.43, "optB88-vdW": -0.4, "RPBE": -0.56}, {"member": "Rh(111)", "rev-vdW-DF2": 0.01, "r²SCAN+rVV10": 0.14, "optB88-vdW": 0.01, "RPBE": -0.46}, {"member": "Rh(211)", "rev-vdW-DF2": -0.46, "r²SCAN+rVV10": -0.4, "optB88-vdW": -0.49, "RPBE": -0.9}], "agreement": {"margin": 0.05, "all methods but RPBE": {"on_each_member's_sign": {"agree": 2, "disagree": 0, "too_close_to_tell": 1}, "on_each_pair's_order": {"agree": 2, "disagree": 0, "too_close_to_tell": 1}}, "all methods": {"on_each_member's_sign": {"agree": 2, "disagree": 1}, "on_each_pair's_order": {"agree": 2, "disagree": 0, "too_close_to_tell": 1}}, "r²SCAN+rVV10 against rev-vdW-DF2": {"on_each_member's_sign": {"agree": 2, "disagree": 0, "too_close_to_tell": 1}, "on_each_pair's_order": {"agree": 2, "disagree": 0, "too_close_to_tell": 1}, "mean_difference": 0.06, "mean_absolute_difference_as_percent_of_the_mean_size": 22.5, "mean_absolute_difference_in_changes_between_members_as_percent_of_their_mean_size": 29.8}, "optB88-vdW against rev-vdW-DF2": {"on_each_member's_sign": {"agree": 2, "disagree": 0, "too_close_to_tell": 1}, "on_each_pair's_order": {"agree": 2, "disagree": 0, "too_close_to_tell": 1}, "mean_difference": -0.00333, "mean_absolute_difference_as_percent_of_the_mean_size": 5.6, "mean_absolute_difference_in_changes_between_members_as_percent_of_their_mean_size": 10.6}, "RPBE against rev-vdW-DF2": {"on_each_member's_sign": {"agree": 2, "disagree": 0, "too_close_to_tell": 1}, "on_each_pair's_order": {"agree": 2, "disagree": 0, "too_close_to_tell": 1}, "mean_difference": -0.35, "mean_absolute_difference_as_percent_of_the_mean_size": 118.0, "mean_absolute_difference_in_changes_between_members_as_percent_of_their_mean_size": 70.2}}}, {"quantity": "the barrier, as the rise from the reactants to the highest of them, the top and the products, in eV", "methods_and_checks": ["Plane-wave PAW DFT. rev-vdW-DF2 made the structures and vibrations, from starts that learned potentials proposed, and r²SCAN+rVV10, optB88-vdW and RPBE are single points on those structures. optB88-vdW is close kin to rev-vdW-DF2, so their agreement shows little, and RPBE has no dispersion, so it binds large fragments too weakly. A star marks what is adsorbed. Each fragment is alone in its cell on a clean face, where a film that grows is crowded and rough. Energies are electronic, with no zero-point energy unless they say so. Against 15 barriers of small molecules on Ru, Rh, Ir and NiAl, derived from measurements (three are those of functionals that match molecular beams, one of them RPBE), the mean absolute error was 0.41 eV (46% of the mean size) in rev-vdW-DF2, 0.50 (55%) in r²SCAN+rVV10, 0.35 (39%) in optB88-vdW and 0.16 (18%) in RPBE. On average rev-vdW-DF2 put the 7 from the gas 0.56 eV (77%) too low, the 5 splittings on the surface 0.29 eV (31%) too low and the 3 recombinations 0.28 eV (22%) too high. In rev-vdW-DF2, 29 differences between them of over 0.2 eV (0.87 on average) were 58% off, and 86% had the right sign. So rev-vdW-DF2 missed our pass mark (0.2 eV and 25%, with differences under 50% off and 85% right in sign). RPBE met it. Trends between faces are barely tested. No measured case had a halogen, a precursor or a large ligand, or was on Mo or a silicide. In all 26 whole reactions that were checked against tabulated enthalpies (of metal halides, carbonyls and RuO₄), all four methods put the way from the gaseous precursor to the film too far uphill, by a mean 1.6 to 1.9 eV a molecule (47% to 57% of the mean size). Their spread doesn't show this error, and how it's shared among the steps is unknown."], "members": [{"member": "Rh(100)", "note": "Rh(CH3C(O)CHC(CH2)O)(cod)* is 0.20 eV higher in rev-vdW-DF2 in the lowest pose found with no bond past the usual limit. On a rigid slab the saddle has no imaginary mode, so its lowest one is left out of the rates. ", "rev-vdW-DF2": 0.41, "r²SCAN+rVV10": 0.39, "optB88-vdW": 0.42, "RPBE": 0.48}, {"member": "Rh(111)", "rev-vdW-DF2": 0.34, "r²SCAN+rVV10": 0.43, "optB88-vdW": 0.32, "RPBE": 0.1}, {"member": "Rh(211)", "rev-vdW-DF2": 0.75, "r²SCAN+rVV10": 0.83, "optB88-vdW": 0.71, "RPBE": 0.75}], "agreement": {"margin": 0.05, "all methods but RPBE": {"on_each_member's_sign": {"agree": 3, "disagree": 0}, "on_each_pair's_order": {"agree": 2, "disagree": 0, "too_close_to_tell": 1}}, "all methods": {"on_each_member's_sign": {"agree": 3, "disagree": 0}, "on_each_pair's_order": {"agree": 2, "disagree": 0, "too_close_to_tell": 1}}, "r²SCAN+rVV10 against rev-vdW-DF2": {"on_each_member's_sign": {"agree": 3, "disagree": 0}, "on_each_pair's_order": {"agree": 2, "disagree": 0, "too_close_to_tell": 1}, "mean_difference": 0.05, "mean_absolute_difference_as_percent_of_the_mean_size": 12.7, "mean_absolute_difference_in_changes_between_members_as_percent_of_their_mean_size": 26.8}, "optB88-vdW against rev-vdW-DF2": {"on_each_member's_sign": {"agree": 3, "disagree": 0}, "on_each_pair's_order": {"agree": 3, "disagree": 0}, "mean_difference": -0.0167, "mean_absolute_difference_as_percent_of_the_mean_size": 4.7, "mean_absolute_difference_in_changes_between_members_as_percent_of_their_mean_size": 12.2}, "RPBE against rev-vdW-DF2": {"on_each_member's_sign": {"agree": 3, "disagree": 0}, "on_each_pair's_order": {"agree": 3, "disagree": 0}, "mean_difference": -0.0567, "mean_absolute_difference_as_percent_of_the_mean_size": 20.7, "mean_absolute_difference_in_changes_between_members_as_percent_of_their_mean_size": 75.6}}}]}